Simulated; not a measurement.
{"formula": "K2GaAlF6", "space_group": "R-3", "property": "band gap", "method": {"name": "HSE06, without phonons or spin–orbit coupling, but for the values that name the coupling", "program": "dft"}, "notes": ["HSE06's band edges were sought on its k-mesh, at points where the ground state's bands lie at or near their edges, and where its own levels pointed to a narrower gap. So a place that symmetry doesn't fix is usually taken from those bands, and is only rough.", "Coordinates of k are in the reciprocal axes of the conventional cell."], "structure": {"cell": {"a": 6.096, "c": 14.192}, "sites": [["K", "6c", 0, 0, 0.2538], ["Ga", "3a", 0, 0, 0], ["Al", "3b", 0, 0, 0.5], ["F", "18f", 0.0623, 0.4664, 0.2405]], "relaxed_in": "r²SCAN", "starting_structure": "a calculated one from the Alexandria database"}, "values": {"band_gap_eV": 5.61, "gap_type": "indirect", "valence_top_at": "near k = (0.28, 0.47, 0.41)", "conduction_bottom_at": "zone-boundary point k = (0, 0, 1.5)", "least_direct_gap_eV": 5.74, "least_direct_gap_at": "zone-boundary point k = (0, 0, 1.5)", "band_gap_with_spin_orbit_eV": 5.61}, "ground_state": {"method": "r²SCAN", "program": "dft", "energy_above_hull_meV_per_atom": 119, "band_gap_eV": 4.84, "magnetic_order": "none"}, "notes_on_the_results": {"notes": ["Spin–orbit coupling doesn't change the gap in r²SCAN on this structure, and so is taken not to change HSE06's."], "on_the_method": {"known_error": "In our tests on ten ionic halides to which it gave 4 to 6 eV, HSE06 was 1.1 to 2.6 eV narrower than the measured band gap."}}, "run_times": {"this_property": ["HSE06 single point with band energies (10 atoms, 50 k-points, bands at 4 k-points): 12 s on 16 vCPUs (Intel Xeon).", "r²SCAN+SOC single point with band energies (10 atoms, 4×4×4 k-mesh, with a search for the band edges over many further k-points): 8 s on 16 vCPUs (Intel Xeon).", "Together these used 5.3 vCPU-minutes.", "Of these, the runs added for a study of the band edges with spin–orbit coupling (methods run: r²SCAN+SOC) used 2.1 vCPU-minutes.", "A calculation may also rest on runs that weren't added for it."]}}